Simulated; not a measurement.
{"formula": "MgCd2ZnTe4", "space_group": "I-4", "property": "lattice thermal conductivity", "of": {"temperature_K": 600}, "method": {"name": "the phonons' Boltzmann equation with three-phonon, four-phonon and isotope scattering, and wave-like tunnelling between branches, on forces from r²SCAN+rVV10", "program": "The DFT code, phono3py 4.13 and FourPhonon 1.3, with our own scripts for the force constants", "known_error": "In our tests near 300 K, some in PBEsol, crystals that were too anharmonic for this method or had imaginary modes came out at 0.3 to 4 times the measured value."}, "notes": ["Mg and Cd are ordered here on sites with like surroundings, over which a real sample may mix them at random. The conductivity is the ordered model's. Scattering by disorder is left out, so the disordered alloy's may be several times lower, above all where it mixes unlike masses.", "An element's sites are numbered in the order in which the structure lists them.", "Wavevectors q are in the reciprocal axes of the conventional cell.", "The values leave out spin–orbit coupling.", "The remaining notes are on the crystal's structure and ground state.", "The gap in r²SCAN+rVV10 is typically 20 to 30% too narrow, by our tests.", "With spin–orbit coupling a gap in r²SCAN+rVV10 is usually too narrow, so it needn't be nearer the real one than the gap without."], "caution": "Some of these results are doubtful; see the notes after them.", "structure": {"cell": {"a": 6.387, "c": 12.766}, "sites": [["Mg", "2a", 0, 0, 0], ["Cd", "2b", 0, 0, 0.5], ["Cd", "2c", 0, 0.5, 0.25], ["Zn", "2d", 0, 0.5, 0.75], ["Te", "8g", 0.2345, 0.2593, 0.8711]], "relaxed_in": "r²SCAN+rVV10", "starting_structure": "a calculated one from the Open Quantum Materials Database"}, "values": {"conductivity_W_per_m_K": null}, "ground_state": {"method": "r²SCAN+rVV10", "program": "dft", "energy_above_hull_meV_per_atom": 8, "magnetic_order": "none"}, "notes_on_the_results": {"notes": ["The conductivity isn't settled, since in displacements as large as thermal motion's at 600 K the cubic forces are 32.7% of the harmonic ones, and we trust force constants of the lattice at rest only up to 30%. Its phonons' widths are on average 4.2% of their frequencies. The fitted force constants give no imaginary phonon.", "The solution itself came to 2.00 W/(m K), as a mean over directions. That and the figures below may be far off, and count as no values. In our tests, crystals that were too anharmonic mostly came out at 0.4 to 0.9 times their measured conductivities, but CuI at 4 times. The force constants were fitted to the forces in 178 randomly displaced supercells, with Born charges found by perturbation theory with r²SCAN.", "By direction, the solution came to 2.05 W/(m K) in the plane of a and b, and 1.89 along c.", "The heat capacity is 1.26 MJ/(m³ K). In displacements as large as classical thermal motion's, the cubic forces are 33% of the harmonic ones. The strongest bonds set that figure, which says little of a loosely held atom. Over all the modes, most of which carry little heat, the phonons' widths are on average 4.2% of their frequencies, and would be 1.8% without four-phonon scattering. Four-phonon collisions make 33% of the scattering of those that carry the heat.", "Half of the heat is carried by phonons below 22 cm⁻¹, and nine tenths below 61, in a spectrum that reaches 273 and whose widest gap runs from 185 to 250. Half is carried by free paths of over 87 nm, in modes that hold 0.45% of the heat capacity. Half is carried by phonons that are faster than 1.8 km/s, and half by those that live longer than 48 ps. These medians follow whichever modes still carry the heat, so more scattering can raise them.", "By frequency, in steps of 10 cm⁻¹ from zero, the shares of the heat are 11, 36, 23, 11, 4, 3, 2, 2 and 2%, with 4% above 90. By branch, counted from the lowest at each wavevector, the first 6 carry 31, 30, 20, 1, 2 and 2%, and the other 18 together 13%.", "These are the 8 modes with the largest shares of the heat on this mesh of 1,210 wavevectors, each with its number of equivalent wavevectors, its frequency, speed and lifetime, and their joint share: branch 3 at q = (1/11, 0, 0), ×4, 16 cm⁻¹, 3.2 km/s, 110 ps, 5.7%; branch 2 at q = (1/11, 0, 0), ×4, 9 cm⁻¹, 1.9 km/s, 270 ps, 4.8%; branch 1 at q = (1/11, 0, 0), ×4, 9 cm⁻¹, 1.9 km/s, 240 ps, 4.3%; branch 3 at q = (1/11, 0, 1/5), ×8, 25 cm⁻¹, 3.3 km/s, 35 ps, 3.5%; branch 2 at q = (1/11, 0, 1/5), ×8, 15 cm⁻¹, 2.0 km/s, 86 ps, 3.2%; branch 3 at q = (0, 0, 1/5), ×2, 17 cm⁻¹, 3.2 km/s, 110 ps, 3.1%; branch 3 at q = (1/11, 1/11, 0), ×4, 24 cm⁻¹, 3.4 km/s, 56 ps, 2.8%; branch 1 at q = (0, 0, 1/5), ×2, 10 cm⁻¹, 1.9 km/s, 230 ps, 2.3%. The modes nearest Γ also stand for the longer waves that the mesh misses, so their shares, and those of the lowest frequencies, depend on the mesh. The four-phonon rates are sampled at random, so the lifetime and share of a mode that is scattered mostly that way can be far off.", "It would be 56% higher without four-phonon scattering, the same with one isotope of each element, and the same by relaxation times, which treat every collision as resisting the flow. Tunnelling between modes gives 5% of it, or 0.10 W/(m K), which is left out of the shares of the heat above. Our own correction for the longest sound waves, which phono3py's mesh samples poorly, gives 15% of the conductivity. In grains of 100 nm, whose walls scatter every phonon, it is 1.13 W/(m K), or 56% as much. Of the heat in those grains, tunnelling aside, half is carried below 30 cm⁻¹ and nine tenths below 81, and the lowest three branches carry 67%. With the bulk crystal's tunnelling, the conductivity within such a grain is 1.18 W/(m K) along a, 1.18 along b and 1.04 along c. Tunnelling isn't calculated again for the mean values without four-phonon scattering, with one isotope of each element and in grains, but is held at 0.10 W/(m K).", "By the fitted force constants, the lowest optical mode at Γ is 40 cm⁻¹, moving the atoms mostly perpendicular to c, with 48% of its kinetic energy on Cd (25% on Cd1 and 23% on Cd2) and 46% on Te; and the lowest mode of the waves that double the cell, at q = (1/2, 1/2, 0), is 31 cm⁻¹, with 49% of its kinetic energy on Te and 45% on Cd (26% on Cd1 and 19% on Cd2). Under 40 cm⁻¹ the fit can be off by tens of cm⁻¹, and can hide a weak instability.", "At 600 K its phonons are strongly damped. Heat then also shifts their frequencies, which is left out, and can change the value by a third or more.", "A separate calculation of its harmonic spectrum, by frozen waves, found no imaginary mode at its own wavevectors."]}, "run_times": {"this_property": ["Drawing of randomly displaced supercells: 1 s on 4 vCPUs (AMD EPYC).", "r²SCAN+rVV10 single point, 162 runs: from 6 s (24 atoms, 12 k-points) to 31 s (40 atoms, 12 k-points) on 16 vCPUs (AMD EPYC), summing to 40 min.", "r²SCAN+rVV10 single point, 20 runs (24 atoms, 9 k-points): 23 to 39 s each on 4 vCPUs (AMD EPYC), summing to 9.9 min.", "r²SCAN DFPT permittivity and Born charges with their ground state (8 atoms, 75 k-points, 7×7×7 k-mesh for the density and further k-points of its own for the field's response): 54 s on 16 vCPUs (AMD EPYC).", "phono3py and FourPhonon, phonon Boltzmann transport with three-phonon scattering and randomly sampled four-phonon processes, after a fit of force constants to given forces (8 atoms, 1,210 three-phonon q-points): 5.1 min on 16 vCPUs (AMD EPYC).", "Together these used 13 vCPU-hours."]}}